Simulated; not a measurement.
{"formula": "Ba2AgSb", "space_group": "Amm2", "property": "Mössbauer parameters", "of": {"nucleus": "121Sb"}, "method": {"name": "r²SCAN+rVV10", "program": "dft", "known_error": "These runs use's own PAW data, which differ from the ground state's."}, "notes": ["The parameters are for atoms at rest. Velocities are for the γ ray of 37.13 keV. The coupling is eQVzz, for the ground level's tabulated quadrupole moment Q of −543 mb (Stone, IAEA, INDC(NDS)-0833, 2021).", "Spin–orbit coupling is left out, which can move the gradients at and beside Sb. In our tests it moved some heavy elements' by next to nothing, and Bi's in Bi₂Se₃ by over half."], "caution": "The crystal's structure or ground state is in some doubt; see the notes after the results.", "structure": {"cell": {"a": 4.943, "b": 4.76, "c": 12.625}, "sites": [["Ba", "2a", 0, 0, 0], ["Ba", "2b", 0.5, 0, 0.2729], ["Ag", "2a", 0, 0, 0.709], ["Sb", "2b", 0.5, 0, 0.5606]], "relaxed_in": "r²SCAN+rVV10", "starting_structure": "a calculated one from the Alexandria database"}, "values": {"sites": {"Sb": {"isomer_shift_mm_per_s": 0.99, "quadrupole_coupling_mm_per_s": 5.63, "Vzz_1e21_V_per_m2": -12.8, "asymmetry": 0.17, "Vzz_axis": "along b"}}}, "ground_state": {"method": "r²SCAN+rVV10", "program": "dft", "energy_above_hull_meV_per_atom": 96, "magnetic_order": "none"}, "notes_on_the_results": {"notes": ["By Löwdin's projections in the DFT code, Sb's valence shell holds 1.54 s and 4.01 p electrons, of which the p orbital along the axis of Vzz holds 1.37 electrons, and the two across it 1.32 each on average. These counts move charge from anions to cations, so they compare only between sites with like neighbours, and to about 0.03 electron. In our tests an imbalance of under 0.2 electron followed the gradient poorly. In a few test crystals an s electron was worth about −19 mm/s of shift, and a p electron +1.", "The isomer shift is against InSb, from the density at the nucleus by a straight line that is fitted to the measured shifts of 16 sites. How well it ranks similar crystals hasn't been tested.", "The remaining notes are on the crystal's structure and ground state.", "Another structure of this formula, one from the Materials Project in space group Fm-3m, lies 47 meV per atom below the crystal.", "The ground state's bands, in r²SCAN+rVV10, touch or overlap only slightly, and that functional can close a real gap."]}, "run_times": {"this_property": ["r²SCAN+rVV10 single point with electric field gradients (4 atoms, 6,804 k-points): 85 s on 16 vCPUs (Intel Xeon).", "r²SCAN+rVV10 single point with electric field gradients on a coarser k-mesh as a check (4 atoms, 2,646 k-points): 33 s on 4 vCPUs (Intel Xeon).", "r²SCAN+rVV10 single point (4 atoms, 270 k-points): 17 s on 4 vCPUs (AMD EPYC).", "Together these used 26 vCPU-minutes."]}}